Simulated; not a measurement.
{"formula": "Sc8C3P2", "space_group": "C2/m", "property": "magnetic ground state among collinear orders", "method": {"name": "r²SCAN", "program": "dft", "known_error": "On metals with no moment on V to Ni or in an f shell in our tests, it told rightly whether a magnet has a net moment or is an antiferromagnet in 4 of 7, gave moments to 7 of 18 that have no magnetic order, and made weak magnets' moments several times too large. Its competing phases and elements may have used any of our builds. Put on one zero, their energies agreed within 0.13 meV per atom in nine of ten, but about one magnetic run in fifty ended in another state."}, "notes": ["The moments are spins alone, and a site's is that within a sphere whose radius is about 0.4 of its atom's shortest bond.", "A label such as Sc1 counts that element's sites, in the structure's order.", "The polarisation is averaged over about 0.1 eV."], "caution": "Some of these results are doubtful; see the notes after them.", "structure": {"cell": {"a": 12.829, "b": 6.777, "c": 5.861, "beta": 108.3}, "sites": [["Sc", "4i", 0.0962, 0, 0.4034], ["Sc", "4i", 0.404, 0, 0.5996], ["Sc", "8j", 0.1047, 0.2359, 0.8968], ["C", "2a", 0, 0, 0], ["C", "4h", 0, 0.2566, 0.5], ["P", "4i", 0.2565, 0, 0.8231]], "relaxed_in": "r²SCAN", "starting_structure": "a calculated one from the Alexandria database"}, "values": {"magnetic_order": "ferromagnetic", "kind_of_order_is_decided_in_this_method": false, "net_moment_μB_per_formula_unit": 2.03, "magnetisation_T": 0.098, "site_moments_μB": {"Sc1": 0.1, "Sc2": 0.12, "Sc3": 0.08, "C1": -0.04}, "spin_polarisation_at_fermi_level_percent": 6, "list_of_orders": [{"order": "parallel spins", "energy_meV_per_magnetic_atom": 0}, {"order": "no moments", "energy_meV_per_magnetic_atom": 8.6}]}, "ground_state": {"method": "r²SCAN", "program": "dft", "energy_above_hull_meV_per_atom": 106}, "notes_on_the_results": {"notes": ["By their coarse meshes of k-points, the list's energies can be several meV off.", "The magnetic order is undecided, since a rougher run with opposed spins, which are slight within the atomic spheres, ended near or below parallel spins and wasn't followed up. The values are for the lowest of the other states. DFT often gives a metal weak moments that the real one lacks, so this one's may not be real.", "No state is clearly lower than this one, of those found from nine collinear starts. The list's distances and energies, per Sc, are from rougher runs with fewer k-points, on the structure relaxed from parallel spins. With the two compared states relaxed and with the full k-points, the best other state lies 7.7 meV per Sc higher. One rougher run, whose opposed spins are slight within the atomic spheres, ended 2.3 meV per Sc above parallel spins, and isn't counted among the other states. So parallel spins may lead by less or not at all."]}}